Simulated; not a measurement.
{"formula": "Ag5Al3", "space_group": "Pmm2", "property": "plasma frequency and Fermi velocity", "method": {"name": "r²SCAN", "program": "The DFT code and BoltzTraP2 26.3.1", "known_error": "In our tests on 28 metals, its plasma frequencies missed the measured ones by 13% in the median and were mostly too high, most of all in the magnets Fe and FeSn, at 1.7 and 2.6 times the measured."}, "notes": ["BoltzTraP2 interpolated the bands from 648 irreducible k-points. The sums over the Fermi surface are at 300 K, without spin–orbit coupling. The plasma frequency is Drude's, unscreened. All electrons are taken to have one mean free path λ, which isn't calculated. Correlations that make electrons heavier are left out."], "values": {"plasma_frequency_eV": 7.19, "rms_fermi_velocity_1e5_m_per_s": 10.4, "resistivity_times_mean_free_path_1e-16_ohm_m2": 10.3, "lowest_plasma_frequency_eV": 6.57, "highest_plasma_frequency_eV": 7.85, "resistivity_times_mean_free_path_along_best_axis_1e-16_ohm_m2": 8.99, "resistivity_times_mean_free_path_along_worst_axis_1e-16_ohm_m2": 12.0}, "structure": {"cell": {"a": 3.941, "b": 5.944, "c": 5.65}, "sites": [["Ag", "1a", 0, 0, 0], ["Ag", "1a", 0, 0, 0.491], ["Ag", "1b", 0, 0.5, 0.0227], ["Ag", "2h", 0.5, 0.2571, 0.74], ["Al", "1b", 0, 0.5, 0.5109], ["Al", "2h", 0.5, 0.247, 0.2438]], "relaxed_in": "r²SCAN", "starting_structure": "a calculated one from the Alexandria database"}, "ground_state": {"method": "r²SCAN", "program": "dft", "energy_above_hull_meV_per_atom": 37, "magnetic_order": "none"}, "notes_on_the_results": {"notes": ["The plasma frequency is 7.85 eV along a, 7.09 along b and 6.57 along c, with a root mean square of 7.19. On their own k-mesh, these sums have 0.30 states per eV and atom at the Fermi level.", "The resistivity times λ is 8.99 × 10⁻¹⁶ Ω m² along a, 10.4 along b and 12.0 along c, with a harmonic mean of 10.3.", "The remaining notes are on the crystal's structure and ground state.", "Another structure of this formula, one from Alexandria in space group C2/m, lies 16 meV per atom below the crystal."]}, "run_times": {"this_property": ["r²SCAN single point with band energies (8 atoms, 350 k-points, bands at 105 k-points): 45 s on 4 vCPUs (Intel Xeon).", "r²SCAN single point with band energies, 4 runs (8 atoms, 350 k-points): from 8 s (bands at 648 k-points) to 49 s (bands at 320 k-points) on 16 vCPUs, summing to 75 s.", "BoltzTraP2, band interpolation and Boltzmann transport, 3 runs (8 atoms, 6 bands): from 17 s (105 irreducible k-points) to 23 s (648 irreducible k-points) on 4 vCPUs (Intel Xeon), summing to 59 s.", "Together these used 27 vCPU-minutes."]}}